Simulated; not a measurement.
{"formula": "K3LuSb2O6", "space_group": "P-3m1", "property": "relaxed structure and formation energy", "method": {"name": "r²SCAN", "program": "dft", "known_error": "On oxides and halides in our tests, it missed measured formation enthalpies by 0.07 eV per atom and volumes by 1% on average. Its competing phases and elements may have used any of our builds. Put on one zero, their energies agreed within 0.13 meV per atom in nine of ten, but about one magnetic run in fifty ended in another state."}, "notes": ["A learned potential took the relaxation's first steps, and DFT finished it. No distortion of lower symmetry was looked for, except any that an order of spins or orbitals brings, so the crystal may be unstable against one.", "The values with spin–orbit coupling rest on a further run, with no atom moved. All the others leave it out.", "The hull is built from a list of measured and predicted phases of these elements, in the same method. Most of those were relaxed by a learned potential and then loosely by DFT, which in a few left the potential's cell as it was.", "A label such as K1 counts that element's sites, in the structure's order.", "The formation energy is relative to bcc K, hcp Lu (ferromagnetic in r²SCAN, unlike the real metal; the moments lower that metal by about 25 meV per Lu atom), rhombohedral Sb and O₂ molecules.", "Our list of phases has no other structure of this formula, so none was compared.", "The gap in r²SCAN is typically 20 to 30% too narrow, by our tests."], "structure": {"cell": {"a": 5.992, "c": 7.067}, "sites": [["K", "1a", 0, 0, 0], ["K", "2d", "1/3", "2/3", 0.3536], ["Lu", "1b", 0, 0, 0.5], ["Sb", "2d", "1/3", "2/3", 0.8203], ["O", "6i", 0.171, 0.829, 0.6869]], "relaxed_in": "r²SCAN", "before_relaxation": {"source": "a guess, made by putting other elements into another crystal's structure, and relaxing or resizing it with learned potentials", "space_group": "P-3m1", "cell": {"a": 5.973, "c": 7.093}, "sites": [["K", "1a", 0, 0, 0], ["K", "2d", "1/3", "2/3", 0.3513], ["Lu", "1b", 0, 0, 0.5], ["Sb", "2d", "1/3", "2/3", 0.8194], ["O", "6i", 0.1703, 0.8297, 0.6855]]}}, "values": {"formation_energy_eV_per_atom": -2.169, "energy_above_hull_meV_per_atom": 0, "cohesive_energy_eV_per_atom": 4.59, "band_gap_eV": 3.01, "gap_is_direct": false, "least_direct_gap_eV": 3.5, "density_g_per_cm3": 4.77, "volume_Å3_per_atom": 18.31, "magnetic_order": "none", "formation_energy_with_spin_orbit_eV_per_atom": -2.163, "band_gap_with_spin_orbit_eV": 2.98, "least_direct_gap_with_spin_orbit_eV": 3.4, "dimensions_of_bonding": 3, "is_polar": false, "nearest_neighbours_Å": {"Sb–O": 1.93, "Lu–O": 2.21, "K–O": 2.84}, "neighbours": {"K1": "6 O at 2.84 Å", "K2": "9 O (3 at 2.90 and 6 at 3.01 Å)", "Lu": "6 O at 2.21 Å [LuO₆ octahedron]", "Sb": "3 O at 1.93 Å [SbO₃ trigonal pyramid]", "O": "1 Sb at 1.93 Å, 1 Lu at 2.21 Å and 4 K (1 at 2.84, 1 at 2.90 and 2 at 3.01 Å)"}, "shortest_distances_of_other_pairs_Å": {"K–Sb": 3.3, "K–Lu": 3.53}, "lowest_mixture_of_other_formulas": [{"formula": "K4Sb2O5", "space_group": "Pnma", "share_of_atoms": 0.458, "formation_energy_eV_per_atom": -1.679, "structure_is_from": "the Materials Project"}, {"formula": "KSbO2", "space_group": "C2/c", "share_of_atoms": 0.333, "formation_energy_eV_per_atom": -1.654, "structure_is_from": "the Materials Project"}, {"formula": "Lu2O3", "space_group": "Ia-3", "share_of_atoms": 0.208, "formation_energy_eV_per_atom": -3.86, "structure_is_from": "the Materials Project"}], "energy_above_that_mixture_meV_per_atom": -44}, "notes_on_the_results": {"notes": ["Through its 6 O, Lu shares corners with 6 Sb. Through its 3 O, Sb shares corners with 3 Lu. That count leaves out K.", "The relaxed crystal is itself among the listed phases, one built by analogy with a form of K₃NdSb₂O₆.", "No moments survive from a start with parallel spins.", "The band gap is indirect, from Γ to K. The least direct gap lies at Γ."]}, "run_times": {"relaxation_and_ground_state": ["The learned potential PET-MAD, first guess at the structure, which DFT may not use (12 atoms): 12 s on 4 vCPUs (AMD EPYC).", "r²SCAN single point, 3 runs (12 atoms): from 7 s (36 k-points) to 17 s (243 k-points) on 4 vCPUs (Intel Xeon), summing to 41 s.", "r²SCAN relaxation (12 atoms, 4×4×4 k-mesh, 6 steps): 16 s on 4 vCPUs (Intel Xeon).", "r²SCAN single point with band energies, 2 runs (12 atoms, 4×4×4 k-mesh): 10 s (bands at 7 k-points) and 16 s (bands at 39 k-points) on 4 vCPUs (Intel Xeon).", "r²SCAN+SOC single point with band energies (12 atoms, 36 k-points, bands at 10 k-points): 5 s on 16 vCPUs (AMD EPYC).", "Together these used 7.7 vCPU-minutes."]}}